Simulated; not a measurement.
{"material": "amorphous Ti₅₀La₂₈Ge₁₃Ta₉ oxide", "family": "optical oxide films and glasses", "design": {"base": "Ti", "second": "Ta", "second_percent": 9, "third": "La", "third_percent": 28, "fourth": "Ge", "fourth_percent": 13}, "nominal_atomic_percent": {"Ge": 4.48, "La": 9.64, "O": 65.58, "Ta": 3.1, "Ti": 17.21}, "method": "One cell of this glass, which learned potentials quenched from the melt and DFT then relaxed. One cell's values scatter about the glass's. Springs kept the hot anions from pairing. So fast a quench leaves more disorder than a real glass has, and the composition may really crystallise or unmix. VASP then calculated the cells in r²SCAN+rVV10 at one k-point, without spin. A cell counts as relaxed if no force is over 0.15 eV/Å. A learned potential proposes how the ions follow a strain or a field, and directions in which it slides are pinned. That can leave one cell's modulus a fifth too high. The moduli are Voigt's averages, an upper bound. Neighbours are counted within 1.32 times the cation's usual distance to its three nearest anions, and their means are over the cations. The mean bond length averages each kind of bond's median. The formation energy is from the elements' crystals and molecules, whose runs had their own cutoff and k-meshes, with no correction. The electrons' responses are plain r²SCAN's. The spectrum is of independent electrons on a finer mesh, with the empty bands raised by HSE06's shift. Tauc's line is fitted where α is 30,000 to 200,000 per cm, and no gap is given where it ends well below the cells' lowest transitions. The index is at 633 nm, from ε∞ in a finite field, with that spectrum's dispersion.", "check_against_measurements": {"summary": "Against measurements on dense films and bulk glasses of oxides and oxynitrides, this method's mean error, and its root-mean-square error in a change, were: density 1% low and 5% (45 cases); Young's modulus 18% low and 21% (29 cases); index 1% high and 3% (34 cases); dielectric constant κ 3% low and 37% (76 cases); Tauc gap 13% low and 23% (31 cases, and 1 with no value). Over amorphous materials of all sorts, they were 1% high and 2% for 50 bond lengths, and 1% high and 13% for 53 coordination numbers. No formation energy or thermal conductivity was compared.", "properties": {"density": {"bar": "met", "least_change_taken_as_resolved": "12%"}, "Young's modulus": {"bar": "missed, with an error in a change of 21% (23% among films), against a bar of 11% and 64% for predicting no change", "least_change_taken_as_resolved": "26%"}, "refractive index": {"bar": "missed, with an error in a change of 4.1% among films, against a bar of 3.5% and 19% for predicting no change", "least_change_taken_as_resolved": "7%"}, "dielectric constant κ": {"bar": "missed, with an error in a change of 37% (45% among films), against a bar of 15% and 90% for predicting no change", "least_change_taken_as_resolved": "57%"}, "Tauc gap": {"bar": "missed, with an error in a change of 23%, against a bar of 9% and 39% for predicting no change", "least_change_taken_as_resolved": "26%"}, "mean bond length": {"bar": "missed, with an error in a change of 2.7% among films, against a bar of 2% and 22% for predicting no change", "least_change_taken_as_resolved": "4%"}, "mean coordination number": {"bar": "missed, with an error in a change of 13% (15% among films), against a bar of 10% and 69% for predicting no change", "least_change_taken_as_resolved": "17%"}}}, "atoms_in_the_cell": {"Ge": 4, "La": 10, "O": 67, "Ta": 4, "Ti": 17}, "density_g_per_cm3": 5.355, "youngs_modulus_gpa": 95.671, "mean_coordination": 6.0, "mean_bond_length_angstrom": 2.14, "formation_energy_ev_per_atom": -3.268, "static_dielectric_constant": 23.143, "refractive_index": 2.161, "tauc_gap_ev": 4.3, "bulk_modulus_gpa": 88.146, "shear_modulus_gpa": 36.263, "electronic_dielectric_constant": 4.468, "hse06_gap_between_levels_at_gamma_ev": 4.313, "failures": [], "structure_from_the_learned_potential": {"cubic_cell_side_angstrom": 11.04, "positions_angstrom": {"Ge": [[6.192, 2.132, 9.965], [3.344, 1.866, 8.829], [9.872, 4.014, 7.615], [2.239, 9.39, 4.07]], "La": [[5.33, 9.831, 5.689], [10.354, 8.377, 4.882], [7.761, 7.034, 7.36], [4.325, 8.414, 1.343], [4.465, 6.376, 5.183], [4.59, 5.562, 9.214], [4.227, 1.126, 2.241], [0.545, 0.76, 6.724], [1.113, 3.674, 0.116], [10.902, 10.348, 1.298]], "O": [[3.372, 8.609, 5.137], [10.627, 3.163, 1.955], [6.132, 10.55, 2.285], [8.526, 8.43, 9.417], [2.464, 4.526, 4.878], [7.735, 2.523, 2.85], [7.762, 9.539, 4.72], [8.469, 6.327, 0.247], [4.992, 1.159, 9.074], [9.536, 11.014, 8.923], [9.294, 0.51, 6.308], [2.081, 7.555, 0.755], [3.299, 6.74, 2.95], [1.664, 1.989, 4.953], [10.33, 8.1, 0.8], [2.078, 0.684, 8.834], [1.992, 2.0, 2.093], [10.404, 2.508, 8.335], [4.892, 3.435, 2.252], [9.39, 3.531, 10.646], [8.746, 3.667, 6.307], [3.112, 10.142, 2.728], [10.761, 3.743, 4.579], [0.314, 6.141, 3.676], [0.13, 5.874, 0.978], [1.029, 6.937, 6.115], [6.754, 1.829, 6.707], [6.855, 6.267, 9.536], [6.037, 1.509, 0.529], [0.772, 9.397, 10.302], [7.735, 1.684, 9.219], [10.76, 0.701, 3.257], [4.242, 1.223, 4.609], [1.412, 5.555, 9.686], [3.26, 3.197, 9.924], [6.774, 10.118, 10.537], [1.054, 8.476, 3.073], [5.622, 8.364, 3.613], [3.266, 2.375, 7.158], [8.79, 1.262, 0.632], [1.05, 10.162, 5.092], [3.165, 5.756, 7.378], [7.227, 4.439, 4.548], [4.443, 5.943, 0.48], [5.381, 8.166, 9.785], [8.909, 4.971, 2.68], [6.765, 10.21, 7.68], [2.441, 7.852, 8.905], [8.572, 10.037, 1.815], [7.31, 4.108, 0.946], [9.472, 8.749, 7.028], [5.808, 7.708, 6.433], [10.899, 7.369, 8.883], [0.189, 1.322, 10.795], [2.243, 4.772, 1.879], [0.818, 9.733, 7.79], [4.936, 3.753, 5.316], [5.645, 5.673, 2.979], [9.305, 6.184, 5.507], [6.706, 8.017, 1.221], [0.367, 4.75, 7.131], [3.947, 9.903, 7.934], [8.835, 7.668, 3.045], [6.241, 5.003, 7.193], [3.714, 10.099, 10.522], [6.236, 3.83, 9.688], [8.926, 5.074, 8.622]], "Ta": [[7.317, 8.947, 3.037], [0.626, 2.251, 3.344], [1.52, 6.457, 7.967], [7.944, 0.593, 7.538]], "Ti": [[8.84, 2.999, 1.512], [10.137, 9.114, 8.616], [2.178, 9.749, 9.031], [0.881, 5.206, 5.216], [6.61, 3.645, 6.15], [1.552, 6.553, 2.321], [9.514, 6.542, 1.693], [9.088, 4.707, 4.567], [3.458, 2.641, 5.386], [7.151, 7.933, 10.512], [6.582, 4.102, 2.705], [9.737, 1.625, 9.959], [0.624, 7.373, 10.699], [4.073, 5.163, 2.001], [5.084, 9.958, 9.322], [7.914, 4.836, 10.26], [7.3, 0.027, 0.929]]}}, "structure_relaxed_by_dft": {"cubic_cell_side_angstrom": 10.997, "positions_angstrom": {"Ge": [[6.191, 2.137, 9.904], [3.339, 1.856, 8.794], [9.841, 4.026, 7.602], [2.21, 9.364, 4.054]], "La": [[5.281, 9.832, 5.695], [10.269, 8.387, 4.868], [7.711, 7.07, 7.334], [4.319, 8.378, 1.346], [4.439, 6.363, 5.171], [4.563, 5.591, 9.18], [4.204, 1.105, 2.188], [0.561, 0.785, 6.721], [1.124, 3.649, 0.094], [10.905, 10.289, 1.298]], "O": [[3.34, 8.611, 5.145], [10.581, 3.181, 1.941], [6.111, 10.511, 2.31], [8.561, 8.426, 9.451], [2.428, 4.523, 4.813], [7.66, 2.442, 2.781], [7.775, 9.466, 4.744], [8.454, 6.304, 0.271], [4.988, 1.148, 9.028], [9.552, 10.997, 8.843], [9.28, 0.573, 6.252], [2.082, 7.528, 0.728], [3.274, 6.73, 2.941], [1.621, 1.994, 4.944], [10.322, 8.047, 0.843], [2.073, 0.668, 8.837], [1.989, 1.993, 2.078], [10.429, 2.541, 8.332], [4.844, 3.406, 2.231], [9.33, 3.499, 10.597], [8.702, 3.65, 6.312], [3.068, 10.1, 2.687], [10.696, 3.725, 4.554], [0.231, 6.108, 3.589], [0.139, 5.826, 0.921], [1.027, 6.925, 6.04], [6.693, 1.797, 6.702], [6.844, 6.275, 9.505], [6.028, 1.512, 0.516], [0.717, 9.346, 10.212], [7.731, 1.65, 9.172], [10.676, 0.706, 3.215], [4.192, 1.185, 4.585], [1.429, 5.514, 9.619], [3.272, 3.193, 9.89], [6.782, 10.076, 10.526], [1.039, 8.426, 3.06], [5.581, 8.329, 3.629], [3.212, 2.335, 7.115], [8.794, 1.232, 0.623], [1.002, 10.15, 5.046], [3.166, 5.729, 7.317], [7.19, 4.299, 4.521], [4.427, 5.923, 0.497], [5.375, 8.139, 9.787], [8.825, 4.92, 2.679], [6.765, 10.126, 7.654], [2.463, 7.798, 8.892], [8.551, 9.986, 1.836], [7.262, 4.094, 0.93], [9.453, 8.741, 7.025], [5.751, 7.706, 6.437], [10.881, 7.324, 8.822], [0.218, 1.313, 10.765], [2.221, 4.756, 1.889], [0.872, 9.674, 7.723], [4.893, 3.728, 5.299], [5.608, 5.615, 3.023], [9.225, 6.174, 5.485], [6.689, 7.97, 1.254], [0.365, 4.765, 7.068], [3.941, 9.864, 7.941], [8.779, 7.617, 3.041], [6.208, 5.032, 7.131], [3.74, 10.086, 10.55], [6.238, 3.833, 9.598], [8.913, 5.109, 8.601]], "Ta": [[7.283, 8.912, 3.049], [0.602, 2.248, 3.315], [1.513, 6.432, 7.899], [7.931, 0.57, 7.495]], "Ti": [[8.798, 2.982, 1.49], [10.131, 9.096, 8.62], [2.19, 9.693, 8.965], [0.848, 5.208, 5.145], [6.553, 3.614, 6.152], [1.531, 6.534, 2.289], [9.507, 6.492, 1.723], [9.02, 4.673, 4.57], [3.421, 2.619, 5.343], [7.162, 7.913, 10.512], [6.547, 4.054, 2.682], [9.726, 1.621, 9.914], [0.63, 7.305, 10.633], [4.047, 5.139, 2.015], [5.086, 9.924, 9.339], [7.886, 4.841, 10.219], [7.298, 0.05, 0.955]]}}, "run_times": ["melt and quench on the learned potential PET-MAD-S 1.6 (with VASP's single points, to correct its pressure), 6 runs (96 to 104 atoms): 9,037 to 14,519 s each on 4 vCPUs (AMD EPYC).", "r²SCAN+rVV10 relaxation in VASP, 6 runs (96 to 104 atoms): 1,707 to 3,085 s each on 16 vCPUs (AMD EPYC, Intel Xeon).", "r²SCAN response to a field in VASP, 4 runs (99 to 104 atoms): 1,836 to 4,174 s each on 16 vCPUs (AMD EPYC, Intel Xeon).", "r²SCAN+rVV10 force constants in VASP, 4 runs (99 to 104 atoms): 1,896 to 4,065 s each on 16 vCPUs (AMD EPYC).", "r²SCAN+rVV10 elastic constants in VASP, 6 runs (96 to 104 atoms): 2,926 to 6,471 s each on 16 vCPUs (AMD EPYC, Intel Xeon).", "HSE06 levels in VASP, 4 runs (99 to 104 atoms): 252 to 521 s each on 16 vCPUs (AMD EPYC, Intel Xeon).", "r²SCAN optical spectrum in VASP, 4 runs (99 to 104 atoms): 673 to 1,876 s each on 16 vCPUs (AMD EPYC, Intel Xeon)."]}